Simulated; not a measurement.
{"formula": "CeCu2Ge2", "space_group": "I4/mmm", "property": "orbital make-up of the electronic states", "method": {"name": "r²SCAN, with Löwdin's projections of the states", "program": "our DFT code", "known_error": "In our tests on 61 crystals, our DFT code and VASP agreed within 0.05 eV on a centre and 1 point on a share nine times in ten, but another choice of orbitals often changes a share by 10 to 60% of itself, and typically moves a centre by 0.1 eV, or by 0.3 for an early metal's d and 0.7 for a metal's p."}, "notes": ["Our DFT code projects the states on free atoms' orbitals, made orthogonal by Löwdin's method, and our own script averages over energy, so counts and shares are approximate.", "A shell's centre is the mean energy of the middle 80% of its filled states, over all its element's atoms, and its marks are the means around their 10% and 90% points. Its count includes its share of the bonds, so a formally empty shell has one too.", "Energies are from the Fermi level, and states are counted down to −12 eV, or −17 for Ce 5d, Ge 4s and Ge 4p. A shell may have gaps between its marks, so its centre is a mean and needn't be a level. Weight in a distant band can pull a mark far out, and the centre too.", "Densities of states are of both spins, and are converged to about 5%, except beside narrow peaks and in dips. Those at the Fermi level are averaged over about 0.1 eV, so beside a steep edge they take in its tail.", "The rest of the states lies in shells that aren't named, such as most elements' outer s, or in no orbital, as between the atoms. Most metals' empty p shells aren't projected on, so their neighbours' counts and shares take in part of that weight.", "The d shell of Ce is wide enough to take in part of the neighbours' states, so its weight in the filled states and at the Fermi level can be too high.", "These states are calculated without spin–orbit coupling, which would split Ce 4f.", "The remaining notes are on the crystal's structure and ground state.", "r²SCAN leaves the 4f electron of trivalent Ce at the Fermi level, which can make an insulator a metal. A partly filled 4f shell has several states in r²SCAN, and a calculation can end in one that is up to 0.1 eV per atom above the lowest.", "r²SCAN can give a metal moments that are too large, or that the real one lacks, and can choose the wrong order."], "caution": "The crystal's structure or ground state is in some doubt; see the notes after the results.", "structure": {"cell": {"a": 4.145, "c": 10.219}, "sites": [["Ce", "2a", 0, 0, 0], ["Cu", "4d", 0, 0.5, 0.25], ["Ge", "4e", 0, 0, 0.3769]], "relaxed_in": "r²SCAN", "starting_structure": "a calculated one from the Materials Project"}, "values": {"filled_shells": {"Ce 5d": {"electrons_per_atom": 2.3, "centre_eV": -2.8, "lower_mark_eV": -8.4, "upper_mark_eV": -0.5}, "Ce 4f": {"electrons_per_atom": 1.1, "centre_eV": -0.49, "lower_mark_eV": -2.0, "upper_mark_eV": -0.1}, "Cu 3d": {"electrons_per_atom": 9.7, "centre_eV": -3.49, "lower_mark_eV": -4.4, "upper_mark_eV": -2.3}, "Ge 4s": {"electrons_per_atom": 1.4, "centre_eV": -9.1, "lower_mark_eV": -10.7, "upper_mark_eV": -3.7}, "Ge 4p": {"electrons_per_atom": 3.1, "centre_eV": -3.25, "lower_mark_eV": -6.2, "upper_mark_eV": -0.9}}, "states_at_the_fermi_level_per_eV_per_atom": 0.31, "mean_states_per_eV_per_atom_in_ranges_from_the_fermi_level": {"−1.5 to 0 eV": 0.56, "−0.3 to 0 eV": 0.44, "0 to 0.3 eV": 0.27, "0 to 1.5 eV": 1.65}, "shares_at_the_fermi_level_percent": {"Ce 4f": 40, "Ge 4p": 24, "Ce 5d": 21, "Cu 3d": 8, "Ge 4s": 1, "the rest": 5}, "states_at_the_fermi_level_per_eV_per_atom_of_its_element": {"Ce 5d": 0.33, "Ce 4f": 0.63, "Cu 3d": 0.065, "Ge 4s": 0.01, "Ge 4p": 0.19}}, "ground_state": {"method": "r²SCAN", "program": "our DFT code", "energy_above_hull_meV_per_atom": 0, "magnetic_order": "antiferromagnetic"}, "notes_on_the_results": {"notes": ["Within 1.5 eV of the Fermi level the density of states, per eV and atom and averaged over about 0.1 eV, is highest (4.71) at +1.40 eV. Within 1.5 eV of the Fermi level it is lowest (0.27) at +0.20 eV.", "The remaining notes are on the crystal's structure and ground state.", "Learned potentials relaxed some other structures of this formula and put them higher, and DFT didn't calculate them, so one may still be lower."]}, "run_times": {"this_property": ["Our DFT code, r²SCAN single point with density of states (10 atoms, 405 k-points, 2,601-point k-mesh for the density of states, spin-polarised): 2.0 min on 16 vCPUs (AMD EPYC)."]}}